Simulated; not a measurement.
{"title": "A matched pair for the selective deposition of SiGe or Ge: Ge₂H₆, with no inhibitor, on bare Si and on Si₂N₂O", "precursor": "Ge₂H₆ [digermane]", "series": ["Selective deposition: each precursor, with no inhibitor, on two surfaces. The first is bare Si(100), with buckled dimers (p(2×2)), and the second is amorphous Si₂N₂O with 1.7 NH₂, 3.4 OH and 3.4 NH per nm²", "Selective deposition: Ge₂H₆ [digermane], with no inhibitor, on two surfaces. The first is bare Si(100), with buckled dimers (p(2×2)), and the second is each member in turn"], "method": "Plane-wave PAW DFT, on periodic slabs. Learned potentials quenched any glass and proposed the poses and paths, and r²SCAN+rVV10 refined the lowest, so it gives the structures, bond lengths and charges. The other functionals' energies are single points on those structures, with hybrids only where the slab has a gap. A lower pose or path may exist, and only a few sorts of first reaction were searched.", "known_errors": "Such calculations failed our test of whether they predict a measured selectivity. A kinetic rule, which we fixed beforehand, turned their energies into a call of growth on one surface, on the other, or with no selectivity. It was right for 22 of 50 published cases (44%), where always saying “no selectivity” is right for 25. Of the 25 selective cases it got 6 and had 3 backwards, and it called 9 of the other 25 selective. Where all the functionals agreed it was right for 19 of 38. On 24 further cases it got 11, as does that same guess. This tests the slabs, the energies and that rule together, and says nothing of any one energy's accuracy. The simpler comparisons of rates that are given here weren't tested themselves, and neither they nor the methods' agreement should be read as a forecast of whether or where a film grows. Each surface is one small, ideal patch, which is taken to stay as it is. A rate is that of the most reactive site that was found, however scarce, so a face with few such sites can seem as reactive as one with many. Steps, grain boundaries, dirt, later reactions, the precursor's decomposition in the gas and the growth of nuclei are left out, so a ratio of first steps' rates isn't a film's selectivity. This method's transition states missed our check against measurements: r²SCAN+rVV10 put 18 of 19, mostly of small molecules on silicon and metals, lower against the gas than experiments do, and was off by 0.38 eV on average (76% of their mean size, or 3.7 decades in a rate at 250 °C), and rev-vdW-DF2 by 0.30 eV (59%). A second check judged r²SCAN+rVV10's mean errors by pass marks that we fixed beforehand. Its measurements are mostly of small molecules, and its desorptions mostly of weakly bound ones, near 200 K. The 55 free-energy barriers to desorption from metals were 22% off, mostly too high, which passes, but is no better than guessing one value for all (rev-vdW-DF2 was 30% off, mostly too low, and misses). Without Au and Ag r²SCAN+rVV10's error is 32%, which would miss. The 31 on bare oxides and graphite were 18% off, which passes (rev-vdW-DF2 was 29% off, and misses). The 20 prefactors of desorption were 1.5 decades off, mostly too high, which only just passes, but is no better than guessing one value for all. The 16 free-energy barriers to a first reaction on metals were 26% off, mostly too low, which misses (rev-vdW-DF2 was 26% off, mostly too low, and misses). The 14 free-energy barriers to a layer's decomposition on metals were 51% off, mostly too high, which misses, and is no better than guessing one value for all (rev-vdW-DF2 was 50% off, and misses). The worst was four times too high, in a perfect layer that left its fragments no free site, and 3 more layers gave no value. The 10 chances that a precursor reacts at a collision were 4.2 decades off, too high in 8, which misses, and is no better than guessing one value for all (rev-vdW-DF2 was 4.0 decades off, too high in 8, and misses). About half of those references are our estimates from the dose that saturates a face, whereas the calculation is for its best site. The 12 chances that H₂ or CH₄ reacts at a collision with a metal were 1.6 decades off, too high in 12, which passes (rev-vdW-DF2 was 1.0 decades off, too high in 10, and passes). The 43 full layers' densities were 27% off, which misses. On metals the outcome was right for 42 of 43 molecules that react on heating, and 18 of 27 that leave whole, which misses. Another 5 of its slowest cases hadn't ended. No rate was checked for a precursor of Mo, Ru or Hf, on a native oxide, or for any precursor on a layer. The Si₂N₂O slab isn't in its lowest form. The values here count from the slab as it was prepared, unless they say otherwise.", "definitions": "Energies are electronic ones, in eV, with no zero-point term. A binding energy, a top and a reaction energy count from the surface and the molecule apart, and are negative where they lie lower. A reaction's top is its highest saddle, or what stands in for one, and its products may lie higher still. Its barrier is that top above the whole molecule's bound state, as it's given. No barrier was searched between that state and the gas or a path's start, so the desorption barrier is taken as the binding's size. A reaction's values are those of the site where its path was followed, and its product may lie lower at another. A table of the fastest reaction's rates takes each method's own fastest at each temperature. A star marks what is bound to the surface, and ·H a molecule or ligand that has taken up a hydrogen.", "rates": {"about": "Rates are by transition-state theory, from each named method's energies on r²SCAN+rVV10's structures, with a value for each temperature. The spread is the range of the methods' logarithms. rev-vdW-DF2 and optB88-vdW are close kin, so their agreement shows little. Gases are ideal, with their translation, rigid rotation, symmetry number and spin. Calculated vibrations are r²SCAN+rVV10's harmonic ones, of the whole molecule and of the surface's light atoms that it engages. A small imaginary one counts as real, and any under 50 cm⁻¹ is raised to that. Estimated vibrations come from a rule of ours, which turns a gas's rigid motions into soft vibrations and is fitted to calculated ones, so their prefactors are only typical ones. On 919 calculated states, most of them outside that fit, it misses the free energy's thermal part by 12% on average (about 13-fold in a rate at 280 °C), and by far more with bulky ligands, so it's shifted to match a like calculated state where there is one. Every site is taken to cover 0.2 nm², to match the calculated one, to ignore its neighbours and to trap each molecule that strikes it while it's empty. Desorption follows from that by detailed balance. “At once” marks a constant over kT/h, about 10¹³ s⁻¹, where this theory fails and no spread is given. A reaction's rate is how fast an unreacted site is converted for good, if that were its only reaction. A product can fall back until its by-product leaves, or until a further step uses it up, which is assumed to take a second. Only the time that a site spends unreacted is counted, so a rate can exceed that step's. The rate includes the wait for a molecule, so it can't exceed the collisions, and methods that all reach that limit may still differ on the barrier. Tunnelling, other conformers and a weakly bound molecule's free gliding are left out, so the spread isn't the whole error. These are single steps on an ideal face, and not rates of growth.", "celsius": [400, 500, 600], "pressures_Pa": {"precursor": 10}}, "surfaces": {"bare Si": {"is": "bare Si(100), with buckled dimers (p(2×2))", "note": "The p(2×2) buckling stands in for the real face's closely related c(4×2).", "slab's_band_edges_from_the_vacuum_eV": {"r²SCAN+rVV10": {"highest_filled": -5.35, "lowest_empty": -4.9}, "HSE06-D3(BJ)": {"highest_filled": -5.51, "lowest_empty": -4.7}}}, "Si₂N₂O": {"is": "amorphous Si₂N₂O with 1.7 NH₂, 3.4 OH and 3.4 NH per nm²", "note": "This is one patch of 1.2 nm² of one glass, whose sites differ from each other and from other patches'. Its top has tetrahedra that share an edge, which may be unusually reactive.", "slab's_band_edges_from_the_vacuum_eV": {"r²SCAN+rVV10": {"highest_filled": -5.58, "lowest_empty": -1.13}, "HSE06-D3(BJ)": {"highest_filled": -6.24, "lowest_empty": -1.03}}}}, "precursor_on_the_clean_surfaces": {"bare Si": {"cell": "1.18 nm², 72 atoms before the gas, 2×2 k-points and 510 eV", "doubts": ["Scissions were searched for within a row of dimers. One across the trough between two rows is given only if a pose fell that way, and its top might be lower, as one molecule's was by 0.25 eV."], "whole_molecule": {"held_by": "one of its H, which bridges to the face's Si", "shortest_distances_Å": {"its H to the face's Si": 1.76}, "its_most_stretched_bond": "Ge–H, by 6%", "binding_energy_eV": {"r²SCAN+rVV10": -0.71, "rev-vdW-DF2": -0.67, "optB88-vdW": -0.77, "HSE06-D3(BJ)": -0.92, "spread": "0.25 eV (35%)"}, "vibrations": "calculated", "desorption": {"log10_prefactor_per_second_at_500_C": 15.6, "log10_rate_constant_per_second": {"r²SCAN+rVV10": [11.4, 11.9, 12.3], "rev-vdW-DF2": [11.6, 12.2, 12.6], "optB88-vdW": [10.9, 11.6, 12.0], "HSE06-D3(BJ)": [9.8, 10.6, 11.1], "spread": [1.8, 1.6, 1.5]}}}, "fastest_reaction_by_r²SCAN+rVV10_at_500_C": {"equation": "Ge₂H₆ → GeH₂(GeH₃)* + H*", "sort": "scission of its Ge–H bond", "lengths_at_its_top_Å": {"Ge–H, parting": 1.65, "Ge–Si, forming": 3.18, "H–Si, forming": 1.87}, "barrier_eV": {"r²SCAN+rVV10": 0.19, "rev-vdW-DF2": 0.2, "optB88-vdW": 0.23, "HSE06-D3(BJ)": 0.28, "spread": "0.09 eV (47%)"}, "top_eV": {"r²SCAN+rVV10": -0.52, "rev-vdW-DF2": -0.47, "optB88-vdW": -0.53, "HSE06-D3(BJ)": -0.64, "spread": "0.17 eV (33%)"}, "reaction_energy_eV": {"rev-vdW-DF2": -2.25, "optB88-vdW": -2.36, "HSE06-D3(BJ)": -2.56}, "vibrations": "calculated and estimated", "log10_prefactor_per_second_at_500_C": 14.1}, "other_reactions": [{"equation": "Ge₂H₆ → GeH₃* + GeH₃* (one of its paths)", "r²SCAN+rVV10": {"reaction_energy_eV": -2.58}, "notes_on_the_results": {"doubts": ["No path was found."]}}, {"equation": "Ge₂H₆ → GeH₃* + GeH₃* (one of its paths)", "doubts": ["Some of these results are doubtful; see the notes after them."], "r²SCAN+rVV10": {"top_eV": 0.0, "reaction_energy_eV": -2.58}, "notes_on_the_results": {"doubts": ["Another proposed path, which might be lower, came to nothing in DFT.", "Its reaction energy is that of a lower form of the product, to which no way was calculated."]}}]}, "Si₂N₂O": {"cell": "1.18 nm², 115 atoms before the gas, 1×1 k-points and 540 eV", "whole_molecule": {"held_by": "no bond or hydrogen bond, going by distances", "shortest_distances_Å": {"its H to the face's H": 2.08}, "bader_charge_of_the_bound_molecule_e": 0.02, "binding_energy_eV": {"r²SCAN+rVV10": -0.47, "rev-vdW-DF2": -0.41, "optB88-vdW": -0.57, "HSE06-D3(BJ)": -0.61, "ωB97M-V": -0.55, "spread": "0.20 eV (43%)"}, "vibrations": "calculated", "desorption": {"log10_rate_constant_per_second": {"r²SCAN+rVV10": ["at once", "at once", "at once"], "rev-vdW-DF2": ["at once", "at once", "at once"], "optB88-vdW": [12.4, 12.9, 13.1], "HSE06-D3(BJ)": [12.2, 12.6, 12.9], "ωB97M-V": [12.6, 13.0, 13.2]}}}, "fastest_reaction_by_r²SCAN+rVV10_at_500_C": {"equation": "N–H* + Ge₂H₆ → N–GeH₃* + GeH₄", "doubts": ["Its top is the highest structure on the lowest way through all that DFT's search calculated, and may be no true saddle.", "Some of these results are doubtful; see the notes after them."], "sort": "exchange of its GeH₃ with the face's N–H", "lengths_at_its_top_Å": {"N–H, parting": 1.02, "Ge–Ge, parting": 3.91, "H–Ge, forming": 5.01, "Ge–N, forming": 2.05}, "barrier_eV": {"r²SCAN+rVV10": 1.75, "rev-vdW-DF2": 1.63, "optB88-vdW": 1.64, "HSE06-D3(BJ)": 1.77, "ωB97M-V": 1.77, "spread": "0.14 eV (8%)"}, "top_eV": {"r²SCAN+rVV10": 1.28, "rev-vdW-DF2": 1.22, "optB88-vdW": 1.06, "HSE06-D3(BJ)": 1.17, "ωB97M-V": 1.21, "spread": "0.22 eV (17%)"}, "reaction_energy_with_the_by_product_in_the_gas_eV": {"r²SCAN+rVV10": 0.19, "rev-vdW-DF2": 0.21, "optB88-vdW": 0.13, "HSE06-D3(BJ)": 0.15, "ωB97M-V": 0.11, "spread": "0.10 eV (53%)"}, "desorption_barrier_of_the_by_product_eV": {"r²SCAN+rVV10": 0.32, "rev-vdW-DF2": 0.27, "optB88-vdW": 0.38, "HSE06-D3(BJ)": 0.38, "ωB97M-V": 0.36, "spread": "0.11 eV (34%)"}, "vibrations": "calculated and estimated", "log10_prefactor_per_second_at_500_C": 11.8, "notes_on_the_results": {"doubts": ["An approximate top stands in for its transition state, so its rate is rough.", "A stretch of that way, between two like minima, has no located saddle, and a higher one may lie there."]}}, "other_reactions": [{"equation": "Ge₂H₆ → Ge₂H₅* + H*, with the H going to the face's N or O, opening one of the face's Si–N bonds", "doubts": ["Some of these results are doubtful; see the notes after them."], "r²SCAN+rVV10": {"top_eV": 1.21, "reaction_energy_eV": -0.05}, "notes_on_the_results": {"doubts": ["At 500 °C its product mostly falls back.", "Its top has no imaginary vibration among the atoms that were moved, so it's very flat, or needs more of the face to move.", "Its saddle is very loose, or another motion's."]}}, {"equation": "O–H* + Ge₂H₆ → O–GeH₂(GeH₃)* + H₂", "r²SCAN+rVV10": {"top_eV": 1.25, "reaction_energy_with_the_by_product_in_the_gas_eV": -0.25, "the_same_with_the_product_settled_to_a_lower_form_which_the_rates_do_not_use_eV": -0.36}}, {"equation": "O–H* + Ge₂H₆ → O–GeH₃* + GeH₄", "doubts": ["Some of these results are doubtful; see the notes after them."], "r²SCAN+rVV10": {"top_eV": 1.29, "reaction_energy_with_the_by_product_in_the_gas_eV": -0.02}, "notes_on_the_results": {"doubts": ["Another proposed path, which might be lower, came to nothing in DFT.", "Its saddle is very loose, or another motion's."]}}, {"equation": "N–H* + Ge₂H₆ → N–GeH₂(GeH₃)* + H₂", "r²SCAN+rVV10": {"top_eV": 1.36, "reaction_energy_with_the_by_product_in_the_gas_eV": -0.03}}]}}, "comparison": {"about": "These are calculated steps on ideal slabs, and no forecast of whether or where a film grows, even where the methods agree. A rule that we built on such steps called 22 of 50 published cases of selective deposition rightly (44%), where always saying “no selectivity” gets 25. What follows comes from the same states as the rates above. The precursor's uptake is how often an empty site gains it for at least a second. Where the bound molecule stays that long, every collision is assumed to count, less any that a calculated saddle before that state turns back. Otherwise it's the collisions times the chance of its likeliest reaction that leaves its central atom there. It has a range where a product can fall back or carry that atom off, or where the whole molecule, if it ignored its neighbours, would fill most sites but leaves within a second, as the further step that uses that state up takes a second or no time. Where r²SCAN+rVV10 has a by-product leave within that second, its calculated exit is the further step, and gives no range.", "log10_of_the_precursor's_uptake_on_bare Si_over_that_on_Si₂N₂O": {"r²SCAN+rVV10": [14.2, 12.7, "10.4 to 11.7"], "rev-vdW-DF2": [13.7, 11.4, "8.9 to 11.2"], "optB88-vdW": [12.6, 11.0, "8.6 to 10.5"], "HSE06-D3(BJ)": [13.5, 12.1, 10.3], "spread": [1.6, 1.7, 1.8]}, "at_500_C": "By r²SCAN+rVV10, on bare Si the precursor is taken up by reacting (Ge₂H₆ → GeH₂(GeH₃)* + H*), at about 10^4 s⁻¹. On Si₂N₂O the precursor is taken up by reacting (N–H* + Ge₂H₆ → N–GeH₃* + GeH₄), at very roughly 10^-9 s⁻¹. On Si₂N₂O the top is approximate, so the rate is rough. On Si₂N₂O part of that reaction's way has no calculated top, so the rate may be too high. Its calculated uptake is at least tenfold faster on bare Si by all 4 methods."}, "run_times": {"about": "Measured hours of all the calculations that this pair draws on, most of which other records share. A card is a GPU.", "programs": ["dft", "dft", "PET-MAD-S 1.6.0", "simple-dftd3 1.7"], "r²SCAN+rVV10": {"core_hours": 294.22}, "rev-vdW-DF2": {"core_hours": 14.74}, "optB88-vdW": {"core_hours": 14.49}, "HSE06-D3(BJ)": {"core_hours": 63.33}, "ωB97M-V": {"core_hours": 91.48, "card_hours": 0.01}, "searches, and other runs": {"core_hours": 236.45, "card_hours": 0.27}}}